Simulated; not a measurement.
{"formula": "VNi3Rh", "space_group": "Cm", "property": "relaxed structure and formation energy", "method": {"name": "r²SCAN", "program": "dft", "known_error": "On magnetic metals in our tests, it missed measured formation enthalpies by 0.08 eV per atom and volumes by 2% on average. Its competing phases and elements may have used any of our builds. Put on one zero, their energies agreed within 0.13 meV per atom in nine of ten, but about one magnetic run in fifty ended in another state."}, "notes": ["A learned potential took the relaxation's first steps, and DFT finished it. No distortion of lower symmetry was looked for, except any that an order of spins or orbitals brings, so the crystal may be unstable against one.", "The hull is built from a list of measured and predicted phases of these elements, in the same method. Most of those were relaxed by a learned potential and then loosely by DFT, which in a few left the potential's cell as it was.", "In our tests the cohesive energies of 22 transition metals missed by 0.4 eV per atom on average, and a compound carries its elements' errors in proportion.", "The states at the Fermi level are averaged over about 0.1 eV.", "A label such as Ni1 counts that element's sites, in the structure's order.", "The formation energy is relative to bcc V, ferromagnetic fcc Ni and fcc Rh.", "Our list of phases has no other structure of this formula, so none was compared.", "r²SCAN can give a metal moments that are too large, or that the real one lacks, and can choose the wrong order."], "values": {"formation_energy_eV_per_atom": -0.167, "energy_above_hull_meV_per_atom": 65, "cohesive_energy_eV_per_atom": 4.98, "band_gap_eV": 0.0, "states_at_fermi_level_per_eV_per_atom": 1.12, "unenhanced_sommerfeld_coefficient_mJ_per_K2_per_mol_of_atoms": 2.64, "density_g_per_cm3": 9.43, "volume_Å3_per_atom": 11.62, "magnetic_order": "ferromagnetic", "kind_of_order_is_decided_in_this_method": true, "net_moment_μB_per_formula_unit": 1.64, "dimensions_of_bonding": 3, "is_polar": true, "nearest_neighbours_Å": {"Ni–Ni": 2.48, "V–Ni": 2.48, "V–Rh": 2.51}, "neighbours": {"V": "9 Ni at 2.48 to 2.61 Å and 3 Rh (2 at 2.51 and 1 at 2.57 Å) [cuboctahedron]", "Ni1": "6 Ni at 2.48 to 2.65 Å, 3 V (1 at 2.48 and 2 at 2.61 Å) and 3 Rh (2 at 2.56 and 1 at 2.57 Å) [cuboctahedron]", "Ni2": "6 Ni at 2.49 to 2.65 Å, 3 V (2 at 2.53 and 1 at 2.56 Å) and 3 Rh (1 at 2.55 and 2 at 2.57 Å) [cuboctahedron]", "Ni3": "6 Ni at 2.48 to 2.56 Å, 3 V (2 at 2.53 and 1 at 2.56 Å) and 3 Rh (1 at 2.55 and 2 at 2.57 Å) [cuboctahedron]", "Rh": "3 V (2 at 2.51 and 1 at 2.57 Å) and 9 Ni (2 at 2.55, 2 at 2.56 and 5 at 2.57 Å) [cuboctahedron]"}, "shortest_distances_of_other_pairs_Å": {"V–V": 3.56, "Rh–Rh": 3.56}, "lowest_mixture_of_other_formulas": [{"formula": "VNi3", "space_group": "I4/mmm", "share_of_atoms": 0.533, "formation_energy_eV_per_atom": -0.223, "structure_is_from": "the Materials Project"}, {"formula": "VRh3", "space_group": "P6_3/mmc", "share_of_atoms": 0.267, "formation_energy_eV_per_atom": -0.424, "structure_is_from": "the Materials Project"}, {"formula": "Ni", "share_of_atoms": 0.2}], "energy_above_that_mixture_meV_per_atom": 65}, "structure": {"cell": {"a": 8.011, "b": 3.562, "c": 5.662, "beta": 134.02}, "sites": [["V", "2a", 0, 0, 0], ["Ni", "2a", 0.1895, 0, 0.5801], ["Ni", "2a", 0.4025, 0, 0.2051], ["Ni", "2a", 0.7939, 0, 0.3976], ["Rh", "2a", 0.5984, 0, 0.8022]], "relaxed_in": "r²SCAN", "before_relaxation": {"source": "a calculated one from the Alexandria database", "space_group": "Cm", "cell": {"a": 8.124, "b": 3.608, "c": 5.74, "beta": 134.67}, "sites": [["V", "2a", 0, 0, 0], ["Ni", "2a", 0.1899, 0, 0.5827], ["Ni", "2a", 0.4022, 0, 0.2031], ["Ni", "2a", 0.7931, 0, 0.3941], ["Rh", "2a", 0.5965, 0, 0.7998]]}}, "notes_on_the_results": {"notes": ["The VRh₃ in the mixture lies 9 meV per atom below a measured form, which is in space group Pm-3m (COD 1523066)."]}, "run_times": {"relaxation_and_ground_state": ["The learned potential PET-OMat, first guess at the structure, which DFT may not use (5 atoms): 9 s on 4 vCPUs (AMD EPYC).", "r²SCAN single point, 10 runs (5 atoms): from 20 s (160 k-points, spin-polarised) to 56 s (768 k-points, spin-polarised, light settings) on 4 vCPUs (Intel Xeon), summing to 7.5 min.", "r²SCAN single point, 10 runs (spin-polarised): from 13 s to 69 s (both of those: 10 atoms, 384 k-points, light settings) on 16 vCPUs (AMD EPYC), summing to 4.1 min.", "r²SCAN relaxation, 2 runs (spin-polarised, 5 steps): 14 s (5 atoms, 768 k-points) and 20 s (10 atoms, 384 k-points) on 16 vCPUs (AMD EPYC).", "r²SCAN single point, 3 runs (spin-polarised, light settings): from 6.1 min (10 atoms, 384 k-points) to 15 min (20 atoms, 192 k-points) on 32 vCPUs (Intel Xeon), summing to 30 min.", "r²SCAN single point, 15 runs (10 atoms, 384 k-points, spin-polarised, light settings): 31 s to 5.2 min each on 16 vCPUs (AMD EPYC), summing to 33 min.", "r²SCAN single point with band energies, 2 runs (5 atoms, 1,620 k-points, bands at 469 k-points, spin-polarised): 18 to 28 s each on 16 vCPUs (AMD EPYC).", "Together these used 26 vCPU-hours."]}}